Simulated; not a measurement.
{"formula": "C7H5N3O2", "space_group": "P-1", "property": "effective masses", "method": {"name": "r²SCAN+rVV10 without spin–orbit coupling or phonons, as the bare bands' conductivity masses, averaged over each edge's carriers at 300 K", "program": "The DFT code and BoltzTraP2 26.3.1"}, "notes": ["A carrier's mass is the harmonic mean over directions.", "The distance to the next band is the least at one k-point, among the states within 0.1 eV of the edge.", "Coordinates of k are in the reciprocal axes of the conventional cell.", "The remaining notes are on the crystal's structure and ground state.", "In a crystal of molecules, the gap in r²SCAN+rVV10 was typically 35 to 45% narrower than by G₀W₀ in our tests."], "caution": "Some of these results are doubtful; see the notes after them.", "values": {"electron_mass_mₑ": 2.4, "electron_masses_by_direction_mₑ": {"at 7° from [111]": 1.4, "at 17° from the normal to the bc plane": 3.0, "at 32° from [11−1]": 4.8}, "electron_density_of_states_mass_mₑ": 2.5, "effective_density_of_conduction_states_at_300_K_per_cm3": 9.8e+19, "conduction_bottom_at": "zone-boundary point k = (0, 0.5, 0.5)", "distance_to_the_next_conduction_band_eV": 0.06, "hole_mass_mₑ": 3.7, "hole_masses_by_direction_mₑ": {"at 2° from a": 1.4, "at 6° from the normal to the ac plane": 18, "at 9° from c": 32}, "hole_density_of_states_mass_mₑ": 4.4, "effective_density_of_valence_states_at_300_K_per_cm3": 2.3e+20, "valence_top_at": "zone-boundary point k = (0, 0.5, 0.5)", "distance_to_the_next_valence_band_eV": 0.04}, "structure": {"cell": {"a": 3.624, "b": 6.349, "c": 15.094, "alpha": 80.64, "beta": 83.38, "gamma": 83.84}, "sites": [["C", "2i", 0.1135, 0.4406, 0.2839], ["C", "2i", 0.1814, 0.5336, 0.1946], ["C", "2i", 0.18, 0.547, 0.353], ["C", "2i", 0.3169, 0.7356, 0.1744], ["C", "2i", 0.3163, 0.7484, 0.3322], ["C", "2i", 0.3856, 0.8441, 0.2428], ["C", "2i", 0.3944, 0.8624, 0.4048], ["H", "2i", 0.005, 0.2849, 0.2996], ["H", "2i", 0.1283, 0.4503, 0.1409], ["H", "2i", 0.1283, 0.4743, 0.4227], ["H", "2i", 0.3565, 0.8547, 0.5334], ["H", "2i", 0.4938, 0.9998, 0.2268], ["O", "2i", 0.284, 0.7718, 0.4868], ["O", "2i", 0.4474, 0.9706, 0.6109], ["N", "2i", 0.2169, 0.7065, 0.9607], ["N", "2i", 0.2956, 0.7605, 0.0234], ["N", "2i", 0.397, 0.8388, 0.0847]], "relaxed_in": "r²SCAN+rVV10", "starting_structure": "a measured one from the Crystallography Open Database"}, "ground_state": {"method": "r²SCAN+rVV10", "program": "dft", "energy_above_hull_meV_per_atom": 315, "magnetic_order": "none"}, "notes_on_the_results": {"notes": ["The remaining notes are on the crystal's structure and ground state.", "Its volume ends 7% smaller than in the measured structure from which it began. The calculation leaves out thermal and zero-point expansion."], "on_the_method": {"known_error": "We have no test on crystals of molecules or on bands as narrow as its holes', whose masses depend strongly on the functional, and whose real carriers often hop as small polarons."}}, "run_times": {"this_property": ["r²SCAN+rVV10 single point with band energies, 5 runs (34 atoms, 30 k-points): from 13 s (bands at 91 k-points) to 26 s (bands at 320 k-points) on 16 vCPUs (AMD EPYC), summing to 93 s.", "BoltzTraP2, band interpolation and Boltzmann transport (34 atoms, 5 bands, 491 irreducible k-points): 11 s on 4 vCPUs (AMD EPYC).", "Together these used 26 vCPU-minutes."]}}